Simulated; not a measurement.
{"formula": "GaAlCrF6", "space_group": "C2", "property": "band gap", "method": {"name": "HSE06, without phonons or spin–orbit coupling", "program": "dft", "known_error": "In our tests on 44 magnetic insulators of 3d metals, HSE06 missed the measured gap, mostly an edge of absorption, by 0.7 eV on average, and was usually too wide."}, "notes": ["The least direct gap is taken within one spin.", "HSE06's band edges were sought on its k-mesh, at points where the ground state's bands lie at or near their edges, and where its own levels pointed to a narrower gap. So a place that symmetry doesn't fix is usually taken from those bands, and is only rough.", "Excitations within a partly filled d shell can absorb light far below this gap.", "Coordinates of k are in the reciprocal axes of the conventional cell.", "The remaining notes are on the crystal's structure and ground state.", "r²SCAN+U can choose the wrong magnetic order, or give one to a crystal that really has none."], "caution": "The crystal's structure or ground state is in some doubt; see the notes after the results.", "values": {"band_gap_eV": 4.23, "gap_type": "indirect", "valence_top_at": "near k = (0.12, 0, 0.31)", "conduction_bottom_at": "zone-boundary point k = (0.5, 0.5, 0)", "least_direct_gap_eV": 4.33, "least_direct_gap_at": "zone-boundary point k = (0.5, 0.5, 0)", "sizes_of_the_largest_moments_within_atomic_spheres_μB": {"Cr": 3.16}}, "structure": {"cell": {"a": 5.582, "b": 8.828, "c": 5.471, "beta": 90.83}, "sites": [["Ga", "2a", 0, 0, 0], ["Al", "2b", 0, 0.3118, 0.5], ["Cr", "2b", 0, 0.6501, 0.5], ["F", "4c", 0.1147, 0.4693, 0.6887], ["F", "4c", 0.1252, 0.176, 0.7085], ["F", "4c", 0.215, 0.8043, 0.6592]], "relaxed_in": "r²SCAN+U (U = 1 eV on Cr)", "starting_structure": "a calculated one from the Alexandria database"}, "ground_state": {"method": "r²SCAN+U", "program": "dft", "energy_above_hull_meV_per_atom": 162, "band_gap_eV": 2.34, "magnetic_order": "ferromagnetic", "kind_of_order_is_decided_in_this_method": false}, "notes_on_the_results": {"notes": ["Both edges belong to the majority spin.", "The remaining notes are on the crystal's structure and ground state.", "The magnetic order is undecided, since the lowest states are too close to rank with confidence.", "The gap depends on the order: in r²SCAN+U and on the same k-points, another state, with opposed spins and no net moment, has a gap that is 0.07 eV wider."]}, "run_times": {"this_property": ["HSE06 single point with band energies (9 atoms, 63 k-points, bands at 7 k-points, spin-polarised): 36 s on 16 vCPUs (AMD EPYC)."]}}